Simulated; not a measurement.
{"formula": "CaSn3", "space_group": "P4mm", "property": "relaxed structure and formation energy", "method": {"name": "r²SCAN", "program": "dft", "known_error": "On alloys and other crystals with few anions or none in our tests, it missed measured formation enthalpies by 0.05 eV per atom and volumes by 1.5% on average. Its competing phases and elements may have used any of our builds. Put on one zero, their energies agreed within 0.13 meV per atom in nine of ten, but about one magnetic run in fifty ended in another state."}, "notes": ["A learned potential took the relaxation's first steps, and DFT finished it. No distortion of lower symmetry was looked for, except any that an order of spins or orbitals brings, so the crystal may be unstable against one.", "The values with spin–orbit coupling rest on a further run, with no atom moved. All the others leave it out.", "The hull is built from a list of measured and predicted phases of these elements, in the same method. Most of those were relaxed by a learned potential and then loosely by DFT, which in a few left the potential's cell as it was.", "The states at the Fermi level are averaged over about 0.1 eV.", "A label such as Sn1 counts that element's sites, in the structure's order.", "The formation energy is relative to fcc Ca and grey Sn.", "r²SCAN puts grey tin, the reference for Sn, about 0.1 eV per atom too far below white tin, the metal (against the real difference in Mehl et al., arXiv:2010.07168). So a metal's formation energy can be about 0.1 eV too high for each Sn atom, as our fit to measured intermetallics also finds, with a wide scatter. That changes its energy above the hull only where elemental Sn is a competing phase."], "structure": {"cell": {"a": 4.719, "c": 4.838}, "sites": [["Ca", "1a", 0, 0, 0], ["Sn", "1b", 0.5, 0.5, 0.0661], ["Sn", "2c", 0.5, 0, 0.5096]], "relaxed_in": "r²SCAN", "before_relaxation": {"source": "a calculated one from the Open Quantum Materials Database", "space_group": "P4mm", "cell": {"a": 4.743, "c": 4.802}, "sites": [["Ca", "1a", 0, 0, 0], ["Sn", "1b", 0.5, 0.5, 0.0401], ["Sn", "2c", 0.5, 0, 0.5057]]}}, "values": {"formation_energy_eV_per_atom": -0.362, "energy_above_hull_meV_per_atom": 49, "cohesive_energy_eV_per_atom": 3.33, "band_gap_eV": 0.0, "states_at_fermi_level_per_eV_per_atom": 0.22, "unenhanced_sommerfeld_coefficient_mJ_per_K2_per_mol_of_atoms": 0.52, "density_g_per_cm3": 6.11, "volume_Å3_per_atom": 26.94, "magnetic_order": "none", "formation_energy_with_spin_orbit_eV_per_atom": -0.36, "band_gap_with_spin_orbit_eV": 0.0, "states_at_fermi_level_with_spin_orbit_per_eV_per_atom": 0.22, "dimensions_of_bonding": 3, "is_polar": true, "nearest_neighbours_Å": {"Sn–Sn": 3.19, "Ca–Sn": 3.35}, "neighbours": {"Ca": "12 Sn (8 at 3.35 and 4 at 3.41 Å) [cuboctahedron]", "Sn1": "8 Sn (4 at 3.19 and 4 at 3.58 Å) and 4 Ca at 3.35 Å", "Sn2": "8 Sn (2 at 3.19, 4 at 3.34 and 2 at 3.58 Å) and 4 Ca (2 at 3.35 and 2 at 3.41 Å)"}, "lowest_mixture_of_other_formulas": [{"formula": "CaSn2", "space_group": "R-3m", "share_of_atoms": 0.75, "formation_energy_eV_per_atom": -0.548, "structure_is_by_analogy": true}, {"formula": "Sn", "share_of_atoms": 0.25}], "energy_above_that_mixture_meV_per_atom": 49}, "measured": ["Measured at an unlisted temperature, in space group Pm-3m: a = 4.732 Å (Wyckoff, The Structure of Crystals, supplement to the second edition, 1935; COD 5910066). Cells that old were often given in kX units, and so may be 0.2% too short. The relaxed volume is 1.7% larger. The relaxed crystal is less symmetric than the measured one: its cell's shape differs by strains of up to 1.7%, and its atoms are displaced by up to 0.21 Å.", "The measured enthalpy of formation is −0.466 ± 0.044 eV per atom, at 298 K, for the crystal whose published structure has space group Pm-3m (quoted by Du et al., Digest Journal of Nanomaterials and Biostructures, 2016).", "A measured enthalpy of formation is usually for about 298 K, and from the elements in their standard states. It includes zero-point motion and the heat that the compound and its elements take up from 0 K, which a calculated formation energy leaves out.", "Measured on CaSn3 (Pm-3m): density 5.989 g/cm³ (298 K).", "Measured on CaSn3 (Pm-3m): density 6.01 g/cm³ (273 K).", "Measured on CaSn3 (Pm-3m): formation enthalpy -179.9 kJ/mol (powder, 298 K, experimental value quoted from Kubaschewski and Villa).", "Measured on CaSn3 (Pm-3m): volume 26.49 Å³/atom (diffraction)."], "notes_on_the_results": {"notes": ["Another structure of this formula, a measured one (COD 5910066) in space group Pm-3m, lies 3 meV per atom above the crystal, which counts as a tie, and its volume is about 2% smaller.", "No moments survive from a start with parallel spins."]}, "run_times": {"relaxation_and_ground_state": ["The learned potential PET-MAD, first guess at the structure, which DFT may not use (4 atoms): 10 s on 4 vCPUs (Intel Xeon).", "r²SCAN single point, 3 runs (4 atoms): from 12 s (288 k-points, light settings) to 18 s (288 k-points, spin-polarised, light settings) on 4 vCPUs (Intel Xeon), summing to 45 s.", "r²SCAN relaxation (4 atoms, 320 k-points, 6 steps): 22 s on 4 vCPUs (Intel Xeon).", "r²SCAN relaxation (4 atoms, 1,936 k-points, 5 steps): 19 s on 16 vCPUs (Intel Xeon).", "r²SCAN single point with band energies (4 atoms, 392 k-points, bands at 193 k-points): 19 s on 4 vCPUs (Intel Xeon).", "r²SCAN single point with density of states (4 atoms, 1,296 k-points): 26 s on 4 vCPUs (Intel Xeon).", "r²SCAN+SOC single point with density of states (4 atoms, 1,296 k-points): 36 s on 16 vCPUs (Intel Xeon).", "Together these used 23 vCPU-minutes."]}}